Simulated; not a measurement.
{"material": "amorphous Si₀.₉Ba₀.₁O₁.₉ on GaN", "family": "amorphous insulators on GaN and silicon carbide", "design": {"channel": "GaN", "host": "Si", "guest": "Ba", "share": 0.1, "nitrogen": 0}, "what": "one cell of amorphous Si₀.₉Ba₀.₁O₁.₉", "formula": "Ba4O74Si35", "method": "Quenched from the melt with the learned potential PET-MAD, which also gave the vibrations, and relaxed with its cell in r²SCAN (our DFT code). The gap with vibrations is from one snapshot, so its difference from the gap at rest is noisy. A gap is at Γ. It passes over one filled level for every 20 anions, and up to as many empty ones that are spread over fewer than ten atoms. The optical permittivity is from r²SCAN in VASP.", "check_against_measurements": {"summary": "Barriers for holes were compared with 18 photoemission values from three groups, mostly of simple oxides on GaN. A change of insulator within one group's values was 0.63 eV off, against 1.03 eV for predicting no change, but among the metal oxides alone it was hardly better than predicting no change. Barriers for electrons failed the same check (1.6 eV off, no better than no change), and oxynitrides, the interface's own dipole and the other properties are unchecked.", "properties": {"barrier for holes": {"bar": "missed, with an error in a change of 0.63 eV, where 0.5 was allowed and predicting no change gives 1.03", "least_change_taken_as_resolved": "0.65 eV"}}, "failed": {"barrier for electrons": "an error in a change of 1.63 eV, against a bar of 0.50 and 1.60 for predicting no change"}}, "known_limit": "Against 12 measured cases on GaN and SiC, ten of this method's conduction edges were within about 0.8 eV, as often high as low. MgO's was about 3 eV too low, and that of an oxide of Al and Ti 1.5 eV too high. So a change in the barrier for electrons between insulators was no better than predicting none.", "caveats": ["By our own rule, a cell is partly crystallised if its cations' strongest Bragg peak is over half a perfect crystal's. Glassy ones have 0.15 to 0.4 of it, and some lie between.", "The hybrid's gaps of these glasses can miss those of real films by about 2 eV either way. Silica's is 9.9 eV against a measured 8.9 (Afanas'ev and Stesmans, 2000), and MgO's barriers on GaN are 2.3 eV for holes and 0.1 for electrons, against a measured 1.2 and 2.8 (Supardan and colleagues, 2019)."], "quench_ps": 13.8, "partly_crystallised": false, "density_g_cm3": 2.698, "optical_permittivity_zz": 2.306, "gap_ev": {"r2scan": 4.913, "hse06": 5.926, "dielectric_dependent_pbe0": 8.468, "dielectric_dependent_pbe0_with_vibrations": 8.161}, "cations": {"Ba": {"anions_around": 5.75, "median_bond_angstrom": 2.932}, "Si": {"anions_around": 4.029, "median_bond_angstrom": 1.625}}, "largest_force_left_ev_angstrom": 0.044, "structure_from_learned_potential": {"lattice_angstrom": [[11.944, 0.0, 0.0], [0.0, 11.944, 0.0], [0.0, 0.0, 11.944]], "sites_fractional": [["Si", 0.758, 0.1698, 0.6371], ["O", 0.4722, 0.0407, 0.9464], ["O", 0.6923, 0.068, 0.3459], ["O", 0.4276, 0.2974, 0.6114], ["O", 0.3857, 0.8842, 0.6989], ["Si", 0.8571, 0.9606, 0.7473], ["Ba", 0.7155, 0.8867, 0.5087], ["O", 0.8234, 0.6389, 0.4193], ["O", 0.2242, 0.1283, 0.7869], ["O", 0.9124, 0.018, 0.3945], ["O", 0.0586, 0.22, 0.7356], ["Si", 0.1738, 0.324, 0.2468], ["Si", 0.4512, 0.1683, 0.9342], ["O", 0.8318, 0.7328, 0.0104], ["O", 0.6196, 0.3266, 0.1983], ["O", 0.1778, 0.3256, 0.9055], ["Si", 0.6225, 0.0218, 0.2381], ["Si", 0.1725, 0.7046, 0.1082], ["O", 0.7027, 0.6729, 0.8318], ["Si", 0.1241, 0.6675, 0.5728], ["O", 0.9308, 0.4617, 0.3437], ["O", 0.5996, 0.7862, 0.6688], ["Si", 0.0332, 0.9793, 0.3494], ["Si", 0.2536, 0.5118, 0.4114], ["O", 0.3529, 0.4479, 0.9957], ["Si", 0.9155, 0.6478, 0.0766], ["O", 0.2027, 0.3526, 0.119], ["O", 0.7167, 0.4973, 0.2916], ["O", 0.8339, 0.2818, 0.6601], ["O", 0.922, 0.6677, 0.8255], ["O", 0.0281, 0.4182, 0.6454], ["Si", 0.271, 0.3384, 0.0041], ["Si", 0.8639, 0.6136, 0.5479], ["O", 0.2218, 0.216, 0.5779], ["O", 0.9906, 0.6494, 0.5636], ["O", 0.0572, 0.1547, 0.9496], ["Si", 0.2944, 0.3293, 0.6005], ["Si", 0.8153, 0.7403, 0.8747], ["O", 0.8771, 0.9059, 0.6308], ["Si", 0.6056, 0.2219, 0.1123], ["O", 0.7146, 0.9808, 0.1473], ["O", 0.4552, 0.0767, 0.6151], ["O", 0.4104, 0.6183, 0.1468], ["Si", 0.494, 0.1913, 0.6729], ["Ba", 0.5907, 0.4655, 0.8879], ["O", 0.2743, 0.9638, 0.5262], ["O", 0.539, 0.256, 0.0002], ["Ba", 0.6018, 0.4324, 0.5055], ["Si", 0.4273, 0.9064, 0.3456], ["Si", 0.8023, 0.0827, 0.1165], ["Si", 0.8393, 0.557, 0.3118], ["O", 0.8, 0.8689, 0.8366], ["Si", 0.1311, 0.4721, 0.7188], ["O", 0.3804, 0.785, 0.306], ["O", 0.871, 0.6265, 0.2016], ["Si", 0.8213, 0.1217, 0.372], ["Si", 0.396, 0.9523, 0.5891], ["Si", 0.8951, 0.4008, 0.67], ["O", 0.9661, 0.0041, 0.8176], ["Si", 0.1314, 0.9412, 0.1234], ["O", 0.9295, 0.5354, 0.9997], ["O", 0.3363, 0.2209, 0.9894], ["O", 0.2057, 0.0507, 0.1533], ["O", 0.8358, 0.4812, 0.5744], ["O", 0.781, 0.6853, 0.6235], ["O", 0.8606, 0.1252, 0.2294], ["O", 0.4675, 0.9072, 0.4766], ["O", 0.1738, 0.59, 0.6706], ["O", 0.191, 0.4353, 0.321], ["O", 0.1541, 0.7943, 0.6071], ["O", 0.4536, 0.6297, 0.93], ["O", 0.2608, 0.2244, 0.2836], ["O", 0.1294, 0.0756, 0.3564], ["O", 0.0992, 0.0261, 0.6191], ["O", 0.3662, 0.5704, 0.3593], ["Si", 0.2405, 0.0899, 0.2792], ["O", 0.213, 0.834, 0.1132], ["O", 0.2397, 0.6389, 0.0108], ["Si", 0.9925, 0.0356, 0.9448], ["O", 0.7796, 0.1207, 0.5152], ["O", 0.8406, 0.3595, 0.1802], ["O", 0.8819, 0.0408, 0.0189], ["O", 0.2138, 0.6567, 0.2291], ["O", 0.8702, 0.4526, 0.7952], ["O", 0.7265, 0.1833, 0.0656], ["O", 0.0398, 0.6998, 0.0904], ["O", 0.0432, 0.2901, 0.2586], ["O", 0.2396, 0.3901, 0.709], ["O", 0.5477, 0.1224, 0.1852], ["O", 0.3461, 0.0118, 0.3156], ["O", 0.2997, 0.4236, 0.5039], ["Si", 0.7168, 0.4205, 0.1724], ["Si", 0.3472, 0.6622, 0.2589], ["O", 0.4693, 0.2133, 0.8035], ["O", 0.0375, 0.9274, 0.223], ["O", 0.0778, 0.5046, 0.8389], ["O", 0.1781, 0.6131, 0.4597], ["Si", 0.3663, 0.5856, 0.018], ["O", 0.8566, 0.2575, 0.3827], ["Si", 0.9504, 0.5398, 0.8663], ["Si", 0.1325, 0.2101, 0.8534], ["Si", 0.1508, 0.1403, 0.6686], ["Ba", 0.4951, 0.8455, 0.8641], ["O", 0.6265, 0.2197, 0.6444], ["O", 0.0778, 0.8879, 0.4392], ["O", 0.6072, 0.553, 0.6703], ["O", 0.6956, 0.4856, 0.0613], ["Si", 0.9188, 0.3345, 0.2886], ["O", 0.0745, 0.9456, 0.0019], ["O", 0.7727, 0.0729, 0.7319], ["Si", 0.1496, 0.9179, 0.5506], ["Si", 0.6625, 0.6739, 0.6954], ["O", 0.545, 0.9194, 0.2777]]}, "structure_after_r2scan": {"lattice_angstrom": [[11.91, -0.017, 0.18], [-0.017, 11.694, -0.431], [0.18, -0.431, 12.021]], "sites_fractional": [["Si", 0.7622, 0.1684, 0.6383], ["O", 0.4701, 0.0341, 0.9329], ["O", 0.6885, 0.0608, 0.3423], ["O", 0.4335, 0.3011, 0.6234], ["O", 0.3797, 0.8721, 0.6806], ["Si", 0.8637, 0.96, 0.7446], ["Ba", 0.7105, 0.8758, 0.5141], ["O", 0.8208, 0.6466, 0.4261], ["O", 0.2226, 0.1355, 0.7759], ["O", 0.9129, 0.0184, 0.3876], ["O", 0.0597, 0.2388, 0.7445], ["Si", 0.1708, 0.3267, 0.2537], ["Si", 0.4487, 0.1648, 0.9369], ["O", 0.8281, 0.748, 0.0175], ["O", 0.6188, 0.3171, 0.2098], ["O", 0.1837, 0.3336, 0.915], ["Si", 0.6215, 0.0093, 0.2335], ["Si", 0.1675, 0.6928, 0.1046], ["O", 0.7024, 0.6773, 0.8397], ["Si", 0.1254, 0.6803, 0.5826], ["O", 0.9268, 0.4682, 0.3354], ["O", 0.5997, 0.7731, 0.6734], ["Si", 0.0361, 0.9786, 0.3436], ["Si", 0.2643, 0.512, 0.4198], ["O", 0.3672, 0.4369, 0.0016], ["Si", 0.9043, 0.6566, 0.0791], ["O", 0.207, 0.3637, 0.1314], ["O", 0.7136, 0.5003, 0.2947], ["O", 0.8412, 0.2824, 0.6504], ["O", 0.9245, 0.6755, 0.8334], ["O", 0.0355, 0.4262, 0.6415], ["Si", 0.2737, 0.3372, 0.0138], ["Si", 0.8697, 0.615, 0.5469], ["O", 0.2236, 0.2312, 0.5777], ["O", 0.9975, 0.6504, 0.5518], ["O", 0.0625, 0.1564, 0.9499], ["Si", 0.3044, 0.342, 0.6037], ["Si", 0.8139, 0.75, 0.8815], ["O", 0.88, 0.9008, 0.6249], ["Si", 0.6025, 0.2102, 0.1172], ["O", 0.7163, 0.9661, 0.1404], ["O", 0.4554, 0.0763, 0.6243], ["O", 0.4066, 0.6258, 0.1398], ["Si", 0.4952, 0.1953, 0.6833], ["Ba", 0.5963, 0.4534, 0.8869], ["O", 0.2707, 0.9752, 0.5289], ["O", 0.535, 0.2481, 0.0126], ["Ba", 0.6277, 0.405, 0.5016], ["Si", 0.424, 0.907, 0.342], ["Si", 0.8024, 0.0714, 0.1123], ["Si", 0.8351, 0.5647, 0.311], ["O", 0.8039, 0.8757, 0.8362], ["Si", 0.1305, 0.487, 0.7233], ["O", 0.3639, 0.7861, 0.3099], ["O", 0.8604, 0.6388, 0.2053], ["Si", 0.8172, 0.1178, 0.368], ["Si", 0.3915, 0.9533, 0.5856], ["Si", 0.9012, 0.4053, 0.6618], ["O", 0.9766, 0.0004, 0.8119], ["Si", 0.1373, 0.9357, 0.1148], ["O", 0.9077, 0.5388, 0.9974], ["O", 0.3293, 0.2114, 0.9948], ["O", 0.2155, 0.0445, 0.1509], ["O", 0.8467, 0.4783, 0.5642], ["O", 0.791, 0.6827, 0.6374], ["O", 0.8576, 0.1184, 0.2265], ["O", 0.4667, 0.9128, 0.4699], ["O", 0.159, 0.6146, 0.6897], ["O", 0.1802, 0.4335, 0.3454], ["O", 0.1414, 0.815, 0.6114], ["O", 0.4511, 0.6199, 0.9218], ["O", 0.2615, 0.2288, 0.282], ["O", 0.1299, 0.0797, 0.3531], ["O", 0.0867, 0.0477, 0.6056], ["O", 0.3635, 0.5639, 0.3428], ["Si", 0.2439, 0.0914, 0.2775], ["O", 0.2151, 0.8228, 0.1015], ["O", 0.235, 0.6161, 0.0076], ["Si", 0.0023, 0.0319, 0.9406], ["O", 0.7729, 0.1183, 0.5118], ["O", 0.837, 0.3518, 0.178], ["O", 0.8897, 0.0325, 0.0154], ["O", 0.2035, 0.652, 0.2253], ["O", 0.8657, 0.4598, 0.7871], ["O", 0.7234, 0.1685, 0.0649], ["O", 0.0345, 0.6955, 0.0887], ["O", 0.04, 0.2868, 0.2555], ["O", 0.2467, 0.4144, 0.7107], ["O", 0.5456, 0.1088, 0.1851], ["O", 0.3486, 0.0177, 0.3173], ["O", 0.3217, 0.4275, 0.5042], ["Si", 0.7123, 0.4135, 0.1762], ["Si", 0.337, 0.6594, 0.2547], ["O", 0.4689, 0.2218, 0.8144], ["O", 0.0419, 0.9239, 0.2147], ["O", 0.0717, 0.5044, 0.8457], ["O", 0.2028, 0.6228, 0.4804], ["Si", 0.3675, 0.5786, 0.014], ["O", 0.8466, 0.261, 0.3806], ["Si", 0.9434, 0.5446, 0.8676], ["Si", 0.1337, 0.218, 0.8561], ["Si", 0.1486, 0.1576, 0.6641], ["Ba", 0.4684, 0.8309, 0.8518], ["O", 0.6303, 0.2195, 0.6579], ["O", 0.0818, 0.8899, 0.4297], ["O", 0.6225, 0.5371, 0.6748], ["O", 0.6859, 0.4723, 0.0683], ["Si", 0.9134, 0.3328, 0.2849], ["O", 0.0858, 0.9438, 0.9936], ["O", 0.7837, 0.0774, 0.7312], ["Si", 0.1428, 0.9303, 0.5453], ["Si", 0.6687, 0.665, 0.703], ["O", 0.5406, 0.9067, 0.2677]]}, "run_times": ["r²SCAN and HSE06 on the channel's crystal in our DFT code (4 atoms): 11 s on 16 vCPUs (Intel Xeon).", "melt, quench and vibrations of the glass with PET-MAD, 6 runs (113 atoms): 2,093 to 2,197 s each on 4 vCPUs (AMD EPYC).", "r²SCAN relaxation of the glass in our DFT code, 6 runs (113 atoms): 228 to 357 s each on 16 vCPUs (AMD EPYC, Intel Xeon).", "levels of the glass in our DFT code, once with HSE06 and twice with dielectric-dependent PBE0, 6 runs (113 atoms): 229 to 503 s each on 16 vCPUs (AMD EPYC, Intel Xeon).", "melt and quench of the insulator on the channel with PET-MAD, 10 runs (296 atoms): 803 to 2,143 s each on 16 vCPUs (AMD EPYC, Intel Xeon).", "r²SCAN relaxation of the stack in our DFT code, 10 runs (386 atoms): 440 to 1,525 s each on 16 vCPUs (AMD EPYC, Intel Xeon)."]}